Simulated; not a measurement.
{"formula": "KNa2YSi6O15", "space_group": "Imma", "property": "point defect", "of": {"defect": "O vacancy", "site": ["O", "8h", 0, 0.1202, 0.408]}, "method": {"name": "HSE06 supercell at one k-point, with the atoms held where r²SCAN left them after a search in PBEsol, and corrected for its size", "program": "VASP 6.6.1, with our DFT code for the band gap and the permittivities, and pydefect 0.10.1 for the correction", "known_error": "Seven anion vacancies' levels were 0.5 eV from measured ones on average."}, "notes": ["Charges from +2 to 0 were calculated, in a supercell of 100 atoms whose images lie 10.1 Å apart. There, at one mean-value k-point, away from Γ, VASP relaxed ten defect structures with PBEsol, and then, with r²SCAN, the best at each charge that the defect held. A relaxation stops, often at its first step in the second functional, once it is predicted to gain under 4 meV more in the first or 8 meV in the second, and that gain is counted. One that runs out of steps may have up to 50 meV left. The size correction (after Kumagai and Oba) uses a static permittivity of 5.8 to 7.6 by axis. Of three sites it is on the one that is lowest at a charge of +2, by 1.85 and 2.65 eV in PBEsol. Its other charges were started only there, and on another site its levels may differ. Of the six sites that O has, only three were calculated.", "Only the nearest neighbours are listed, so longer bonds may be left out.", "The remaining notes are on the crystal's structure and ground state.", "The gap in r²SCAN is typically 20 to 30% too narrow, by our tests."], "caution": "Some of these results are doubtful; see the notes after them.", "structure": {"cell": {"a": 8.567, "b": 14.973, "c": 10.611}, "sites": [["K", "4e", 0, 0.25, 0.1803], ["Na", "8g", 0.25, 0.508, 0.25], ["Y", "4a", 0, 0, 0], ["Si", "8h", 0, 0.15, 0.7154], ["Si", "16j", 0.1722, 0.1456, 0.4686], ["O", "4e", 0, 0.25, 0.7749], ["O", "8h", 0, 0.0724, 0.8163], ["O", "8h", 0, 0.1202, 0.408], ["O", "8i", 0.2043, 0.25, 0.429], ["O", "16j", 0.1526, 0.1391, 0.6218], ["O", "16j", 0.1906, 0.0862, 0.0847]], "relaxed_in": "r²SCAN", "starting_structure": "a calculated one from the Materials Project"}, "values": {"host_band_gap_eV": 6.71, "stable_charges": [2, 0], "further_charges_may_be_stable": true, "transition_levels": [{"charges": "+2/0", "above_valence_band_eV": 3.51, "below_conduction_band_eV": 3.2}]}, "ground_state": {"method": "r²SCAN", "program": "our DFT code", "energy_above_hull_meV_per_atom": 0, "magnetic_order": "none"}, "notes_on_the_results": {"notes": ["VASP then ran HSE06 on three of the defect's structures and on the perfect cell, with the atoms held. Those are the states that were stable in r²SCAN or might become so, and the hybrid hasn't tested any other charge. The valence-band top is the perfect cell's highest level, moved by r²SCAN's step from its k-point to the true top, and the gap of 6.7 eV is HSE06's by our DFT code.", "As the Fermi level rises through the gap, the defect's charge goes from +2 to 0. (+2/0) lies 3.51 eV above the valence-band top and 3.20 eV below the conduction-band bottom. It takes more than one electron at once (negative U), and there the charge +1 lies 1.75 eV higher. No negative state was found to be stable in the gap.", "Counting from the valence-band top, the study from r²SCAN's energies, in the same gap, has (+2/0) at 3.41 eV.", "At a charge of +2, one Si atom nearby moves 1.3 Å away from the site, and then has 4 O at 1.57 to 1.74 Å, while one other Si atom moves 1.3 Å away from the site. At a charge of 0, its 2 nearest Si (at first 1.65 Å away) move about 0.2 Å inwards.", "No run was made at a negative charge, since the search stops where PBEsol shows no level of the defect's own for more electrons, so such a state isn't ruled out.", "HSE06 often makes so wide a gap too narrow, by a few tenths of an eV or, in the widest, by over 2 eV, so levels may lie further from one edge or both than is given, and one just inside the true gap may be missed."]}, "run_times": {"this_property": ["Our DFT code, r²SCAN single point (50 atoms, 16 k-points): 23 s on 4 vCPUs (AMD EPYC).", "Our DFT code, HSE06 single point with band energies (50 atoms, 16 k-points, bands at 2 k-points): 3.1 min on 32 vCPUs (AMD EPYC).", "Our DFT code, r²SCAN single point with band energies (50 atoms, 36 k-points, bands at 4 k-points): 26 s on 16 vCPUs (AMD EPYC).", "Our DFT code, r²SCAN DFPT Γ-point phonons, permittivity and Born charges with their ground state (50 atoms, 16 k-points, further k-points of its own for the field's response): 2.2 min on 16 vCPUs (AMD EPYC).", "pydefect, finite-size charge corrections, 10 runs: 2 to 3 s each on 4 vCPUs, summing to 23 s.", "Its runs, timed or not, include those on the perfect crystal, and the semilocal search for the defect's structures."]}}